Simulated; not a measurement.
{"formula": "PdSiS3", "space_group": "C2/m", "property": "spin–orbit splittings at the band edges", "method": {"name": "r²SCAN with spin–orbit coupling", "program": "dft", "known_error": "In our tests on 11 semiconductors with no atom heavier than tellurium, r²SCAN's split-off energies were typically 5% under the measured ones (in Carrier and Wei, arXiv:cond-mat/0403409), while its gaps are usually too narrow, and its spin splittings have had only one test against measurement (Sakano et al., arXiv:1205.3005)."}, "notes": ["The bands, and so the gap, were made self-consistent with spin–orbit coupling, with no atom moved.", "The crystal has an inversion, which with time reversal keeps every level twofold, so no band's spins are split.", "Coordinates of k are in the reciprocal axes of the conventional cell.", "The remaining notes are on the crystal's structure and ground state.", "The gap in r²SCAN+rVV10 is typically 20 to 30% too narrow, by our tests."], "values": {"r²SCAN_gap_without_the_coupling_eV": 1.35, "r²SCAN_gap_with_the_coupling_eV": 1.34, "valence_top_at": "near k = (0.25, 0, −0.5)", "conduction_bottom_at": "near k = (0.02, 0.23, −0.5)", "valence_spin_splitting_meV": 0, "valence_spin_splitting_coefficient_α_eV_Å": 0, "conduction_spin_splitting_meV": 0, "conduction_spin_splitting_coefficient_α_eV_Å": 0}, "structure": {"cell": {"a": 14.015, "b": 3.403, "c": 9.081, "beta": 106.8}, "sites": [["Pd", "4i", 0.1103, 0, 0.4735], ["Si", "4i", 0.4153, 0, 0.196], ["S", "4i", 0.1262, 0, 0.9548], ["S", "4i", 0.3251, 0, 0.3495], ["S", "4i", 0.4264, 0, 0.71]], "relaxed_in": "r²SCAN+rVV10", "starting_structure": "a calculated one, made by putting other elements into a structure from the Materials Project or the Crystallography Open Database and relaxing it with the learned potential PET-OMat"}, "ground_state": {"method": "r²SCAN+rVV10", "program": "dft", "energy_above_hull_meV_per_atom": 16, "magnetic_order": "none"}, "notes_on_the_results": {"notes": ["Without the coupling, neither edge is a threefold level that lies clear of the other bands, so no split-off energy is given."]}, "run_times": {"this_property": ["r²SCAN single point, 2 runs (10 atoms): 6 s (60 k-points) and 17 s (225 k-points) on 4 vCPUs (Intel Xeon 6975P-C).", "r²SCAN single point with band energies, 3 runs (10 atoms, 60 k-points): from 11 s (bands at 60 k-points) to 15 s (bands at 104 k-points) on 4 vCPUs (Intel Xeon), summing to 37 s.", "r²SCAN+SOC single point with band energies (10 atoms, 60 k-points, with a search for the band edges over many further k-points): 11 s on 16 vCPUs (AMD EPYC).", "Together these used 6.9 vCPU-minutes."]}}